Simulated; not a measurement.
{"formula": "Hf3Ni7As4", "space_group": "C2/m", "property": "electric field gradients and quadrupole couplings", "method": {"name": "r²SCAN", "program": "our DFT code", "known_error": "In our tests on 74 crystals, 83 quadrupole couplings of various elements lay typically 10% from the measured ones, and within 25% four times in five, though small ones can be far off."}, "notes": ["The gradients are for atoms at rest. Vzz is the tensor's principal value of largest size. A coupling is the size of eQVzz/h, for the isotope's tabulated quadrupole moment Q (Stone, IAEA, INDC(NDS)-0833, 2021). A site's number counts its element's sites in the structure's order.", "Spin–orbit coupling is left out, which can move the gradients at and beside Hf. In our tests it moved some heavy elements' by next to nothing, and Bi's in Bi₂Se₃ by over half.", "The gradient at Ni1, Ni2, Ni3 and Ni4 is less sure than the known error says. In our repeats of gradients over 0.3 × 10²¹ V/m² that passed our other checks, our DFT code's and VASP's sizes differed by over a quarter at 17 of 48 sites of Ni and 12 of 44 of Ir, against 4% of all others."], "caution": "Some of these results are doubtful; see the notes after them.", "values": {"sites": {"Hf1": {"Vzz_1e21_V_per_m2": -7.54, "asymmetry": 0.12, "isotope": "177Hf", "quadrupole_coupling_size_MHz": 614, "highest_NQR_line_MHz": 131}, "Hf2": {"Vzz_1e21_V_per_m2": -1.66, "asymmetry": 0.85, "isotope": "177Hf", "quadrupole_coupling_size_MHz": 135, "highest_NQR_line_MHz": 26.7}, "Ni1": {"Vzz_1e21_V_per_m2": 3.47, "asymmetry": 0.54, "isotope": "61Ni", "quadrupole_coupling_size_MHz": 13.6, "highest_NQR_line_MHz": 7.13}, "Ni2": {"Vzz_1e21_V_per_m2": 1.09, "asymmetry": 0.22, "isotope": "61Ni", "quadrupole_coupling_size_MHz": 4.27, "highest_NQR_line_MHz": 2.15}, "Ni3": {"Vzz_1e21_V_per_m2": 0.56, "asymmetry": 0.35, "isotope": "61Ni", "quadrupole_coupling_size_MHz": 2.21, "highest_NQR_line_MHz": 1.13}, "Ni4": {"Vzz_1e21_V_per_m2": -2.52, "asymmetry": 0.82, "isotope": "61Ni", "quadrupole_coupling_size_MHz": 9.86, "highest_NQR_line_MHz": 5.45}, "As1": {"Vzz_1e21_V_per_m2": 6.73, "asymmetry": 0.54, "Vzz_axis": "at 40° to its shortest bond (to Ni)", "isotope": "75As", "quadrupole_coupling_size_MHz": 50.6, "highest_NQR_line_MHz": 26.5}, "As2": {"Vzz_1e21_V_per_m2": 4.91, "asymmetry": 0.1, "Vzz_axis": "at 25° to its shortest bond (to Ni)", "isotope": "75As", "quadrupole_coupling_size_MHz": 36.9, "highest_NQR_line_MHz": 18.5}}}, "structure": {"cell": {"a": 14.226, "b": 3.777, "c": 8.76, "beta": 125.44}, "sites": [["Hf", "2a", 0, 0, 0], ["Hf", "4i", 0.3241, 0, 0.3315], ["Ni", "2c", 0, 0, 0.5], ["Ni", "4i", 0.162, 0, 0.4293], ["Ni", "4i", 0.3123, 0, 0.9803], ["Ni", "4i", 0.4883, 0, 0.6969], ["As", "4i", 0.1097, 0, 0.8267], ["As", "4i", 0.3408, 0, 0.7425]], "relaxed_in": "r²SCAN", "starting_structure": "a guess, made by putting other elements into another crystal's structure, and relaxing or resizing it with learned potentials"}, "ground_state": {"method": "r²SCAN", "program": "our DFT code", "energy_above_hull_meV_per_atom": 0, "magnetic_order": "none"}, "notes_on_the_results": {"notes": ["By Löwdin's projections, As1's p orbital along the axis of Vzz holds 1.26 electrons, and the two across it 1.34 each on average; As2's p orbital along the axis of Vzz holds 1.29 electrons, and the two across it 1.33 each on average. These counts move charge from anions to cations, so they compare only between sites with like neighbours, and to about 0.03 electron. In our tests an imbalance of under 0.2 electron followed the gradient poorly.", "At Hf1, Hf2, Ni1, Ni2, Ni3 and Ni4, a coarser mesh of k-points may change the gradient by up to a quarter, or by 0.04 × 10²¹ V/m² where it is small.", "Where the asymmetry is near 1, Vzz's sign and axis say little."]}, "run_times": {"this_property": ["Our DFT code, r²SCAN single point with electric field gradients, 2 runs (14 atoms): 32 s (432 k-points) and 61 s (1,080 k-points) on 16 vCPUs (AMD EPYC).", "Our DFT code, r²SCAN single point (14 atoms, 432 k-points): 36 s on 16 vCPUs (AMD EPYC).", "Together these used 34 vCPU-minutes."]}}